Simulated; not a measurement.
{"formula": "MgMnF5", "space_group": "P-1", "property": "band gap and magnetic moments under pressure", "method": {"name": "r²SCAN+U (U = 1.7 eV on Mn), from cells of slightly less and more volume with the shape and atoms relaxed, at 0 K", "program": "dft", "known_error": "In our tests of r²SCAN on nine mostly stiff crystals without moments, the gap's dE/d ln V was on average 1.0 eV from the measured one and its dE/dP 7 meV per GPa, though a soft crystal's error per GPa can be many times that, and those tests say nothing of a magnet's slopes."}, "notes": ["The remaining notes are on the crystal's structure and ground state.", "In our tests on five chlorides and bromides, the gap in r²SCAN with a U was up to 1.5 eV too narrow. We have tested no fluoride, whose gap may be several eV too narrow.", "r²SCAN+U can choose the wrong magnetic order, or give one to a crystal that really has none."], "caution": "Some of these results are doubtful; see the notes after them.", "structure": {"cell": {"a": 5.082, "b": 5.361, "c": 7.261, "alpha": 106.23, "beta": 97.05, "gamma": 109.43}, "sites": [["Mg", "2i", 0.4671, 0.2563, 0.7787], ["Mn", "1a", 0, 0, 0], ["Mn", "1g", 0, 0.5, 0.5], ["F", "2i", 0.1342, 0.8994, 0.7337], ["F", "2i", 0.1958, 0.3894, 0.6682], ["F", "2i", 0.2588, 0.8797, 0.11], ["F", "2i", 0.3012, 0.3429, 0.0405], ["F", "2i", 0.3343, 0.6798, 0.4276]], "relaxed_in": "r²SCAN+U (U = 1.7 eV on Mn)", "starting_structure": "a calculated one from the Materials Project"}, "values": {"gap_slope_with_pressure_meV_per_GPa": null, "gap_slope_with_log_volume_eV": null, "least_direct_gap_slope_with_log_volume_eV": 0.43, "log_moment_slope_with_log_volume": 0.07, "hydrostatic_bulk_modulus_GPa": 58.4}, "ground_state": {"method": "r²SCAN+U", "program": "dft", "energy_above_hull_meV_per_atom": 34, "band_gap_eV": 1.85, "magnetic_order": "ferrimagnetic"}, "notes_on_the_results": {"notes": ["With 2% less and more volume (steps of 0.02 in ln V), and the shape and atoms relaxed, in the same magnetic order, the pressure changes by +1.16 and −1.18 GPa, which is a bulk modulus of 58.4 GPa. Each 1% of volume changes a by 0.40%, b by 0.09% and c by 0.42%, and the angles too.", "The r²SCAN+U gap changes by −9 meV when squeezed and by +23 meV when stretched. Those make no single slope. The squeezed side alone gives a dE/d ln V of 0.43 eV and the stretched side 1.17, and neither counts as a result.", "The least direct gap changes by −6 meV when squeezed and by +11 meV when stretched, so its dE/d ln V is 0.43 eV and its dE/dP is −7.3 meV per GPa. The two sides differ, so that slope is rough.", "The integral of the spin density's size, which is 0.58 μB per atom, changes by −0.13% when squeezed and by +0.15% when stretched, so d ln m/d ln V is 0.07.", "A slope of under 1 eV in the volume is within the method's error, so even its sign is unsure.", "The remaining notes are on the crystal's structure and ground state.", "Learned potentials relaxed some other structures of this formula and put them higher, and DFT didn't calculate them, so one may still be lower.", "Its opposed Mn moments are equal, as in an antiferromagnet, and it counts as ferrimagnetic only because no symmetry relates their sites."]}, "run_times": {"this_property": ["r²SCAN+U relaxation in a fixed cell, 11 runs (14 atoms, 240 k-points, spin-polarised): from 24 s (1 step) to 83 s (6 steps) on 16 vCPUs (AMD EPYC), summing to 9.2 min.", "r²SCAN+U single point with band energies, 3 runs (14 atoms, 240 k-points, bands at 94 k-points, spin-polarised): 22 to 27 s each on 16 vCPUs (AMD EPYC), summing to 72 s.", "Together these used 2.8 vCPU-hours."]}}